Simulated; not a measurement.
{"formula": "SrNi2Zn2", "space_group": "I4/mmm", "property": "optical response and colour of a metal", "method": {"name": "r²SCAN", "program": "dft", "known_error": "In our tests on 21 metals, its reflectance near 633 nm missed the measured one by 4 percentage points in the median, but by 19 to 28 in copper, TiN and AuAl₂, and in an earlier test by 38 in VN."}, "notes": ["The spectrum is that of independent particles, without local fields or spin–orbit coupling. The free electrons' damping isn't calculated, but taken as 0.1 eV. The transitions between bands are smeared by 0.1 eV, and their lifetimes, which would smooth peaks and dips, are left out.", "A reflectance is a flat surface's at normal incidence, and the colour is that of its mirror reflection in daylight. They and ε are means over polarisations. The film is free-standing and has that mean ε, and the sunlight is AM1.5G. The sphere is far smaller than the wavelength, and a value for a range is a mean over photon energy. The dip is the lowest clear local minimum from 390 to 750 nm, and its place is only rough.", "The lowest plasmon is taken as the first energy at which ε₁ rises through zero with an ε₂ under 2, or under 5 if that zero is sharp. The strongest peak of energy loss can lie far higher. Over 8 eV ε₁ often grazes zero, so the plasmon can be many eV wide, and another zero could have counted. Its energy hasn't been tested against measurement."], "structure": {"cell": {"a": 4.145, "c": 10.1}, "sites": [["Sr", "2a", 0, 0, 0], ["Ni", "4e", 0, 0, 0.3827], ["Zn", "4d", 0, 0.5, 0.25]], "relaxed_in": "r²SCAN", "starting_structure": "a calculated one from the Open Quantum Materials Database"}, "values": {"unscreened_plasma_energy_of_free_electrons_eV": 4.29, "least_unscreened_plasma_energy_over_polarisations_eV": 3.77, "polarisation_of_plasmon_and_onset": "across c", "lowest_plasmon_eV": 11.27, "interband_onset_eV": null, "reflectance_percent": {"450 nm": 60, "550 nm": 58, "633 nm": 62, "650 nm": 62}, "permittivity_at_633_nm": {"ε1": -7.4, "ε2": 22}, "dip_in_reflectance": {"wavelength_nm": 400, "reflectance_percent": 58}, "interband_ε2": {"0.5 eV": 46, "0.75 eV": 26, "1 eV": 28, "1.25 eV": 30, "1.5 eV": 26, "2 eV": 20, "3 eV": 11, "5 eV": 2.1}, "plasmonic_quality_−ε1/ε2_at_633_nm": 0.34, "colour_CIELAB": {"L*": 82, "a*": 2, "b*": 0, "C*": 2}, "sunlight_absorbed_by_an_opaque_piece_percent": 37, "daylight_through_a_10_nm_film_percent": 24, "width_of_hyperbolic_range_eV": 0.0, "absorption_of_a_small_sphere_in_water_um2_per_um3": {"400 to 700 nm": 17, "700 to 1350 nm": 4.9}, "mean_interband_ε2_from_800_to_2500_nm": 29}, "ground_state": {"method": "r²SCAN", "program": "dft", "energy_above_hull_meV_per_atom": 105, "magnetic_order": "none"}, "notes_on_the_results": {"notes": ["The free electrons' plasma energy is 4.29 eV (4.5 across c and 3.8 along c). The plasmon is given for light polarised across c, where the crystal conducts best. That polarisation's ε₁ first rises through zero at 0.94 eV, but with an ε₂ of 22 that is too damped to count as a plasmon. The lowest zero that is sharp, or has little loss, is the plasmon at 11.27 eV. By axis, the lowest plasmons are: none under 8 eV (a zero at 0.94 eV is too damped) across c and 5.99 eV along c.", "For light polarised across c, the ε₂ of the transitions between bands is already over 1 at 0.3 eV, the lowest energy that is looked at, so no onset is given. A clear window, in which it stays under 1 just above the plasmon, is looked for only where the plasmon lies under 5 eV.", "Between 0.5 and 5 eV, a small sphere of it in water absorbs with its most prominent peak at 4.69 eV, where its cross-section for each volume is 205 μm² per μm³ and ε is −3.6 + 2.1i for the polarisation that absorbs most. The sphere's plasmon needs ε₁ near −3.5 and a small ε₂.", "From 6.00 eV to 6.75 eV, ε₁ is negative for one polarisation and positive for another, and that is the widest of several such stretches. But to count as hyperbolic it has to be larger in size than ε₂ in both, and no such range is 0.05 eV wide. Within that stretch it comes nearest at 6.32 eV, where ε is −0.27 + 2.4i across c and 0.43 + 2.1i along c."]}, "run_times": {"this_property": ["r²SCAN single point with independent-particle optics (5 atoms, 864 k-points, 78 bands, k·p interpolation between the k-points): 85 s on 4 vCPUs (Intel Xeon)."]}}